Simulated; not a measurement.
{"formula": "NiRu2Pt", "space_group": "Pmm2", "property": "relaxed structure and formation energy", "method": {"name": "r²SCAN", "program": "dft", "known_error": "On magnetic metals in our tests, it missed measured formation enthalpies by 0.08 eV per atom and volumes by 2% on average. Its competing phases and elements may have used any of our builds. Put on one zero, their energies agreed within 0.13 meV per atom in nine of ten, but about one magnetic run in fifty ended in another state."}, "notes": ["A learned potential took the relaxation's first steps, and DFT finished it. No distortion of lower symmetry was looked for, except any that an order of spins or orbitals brings, so the crystal may be unstable against one.", "The values with spin–orbit coupling rest on a further run, with no atom moved and the spins started along c. All the others leave it out.", "The hull is built from a list of measured and predicted phases of these elements, in the same method. Most of those were relaxed by a learned potential and then loosely by DFT, which in a few left the potential's cell as it was.", "In our tests the cohesive energies of 22 transition metals missed by 0.4 eV per atom on average, and a compound carries its elements' errors in proportion.", "The states at the Fermi level are averaged over about 0.1 eV.", "A label such as Ru1 counts that element's sites, in the structure's order.", "The formation energy is relative to ferromagnetic fcc Ni, hcp Ru and fcc Pt.", "Our list of phases has no other structure of this formula, so none was compared."], "caution": "Some of these results are doubtful; see the notes after them.", "values": {"formation_energy_eV_per_atom": 0.024, "energy_above_hull_meV_per_atom": 90, "cohesive_energy_eV_per_atom": 5.71, "band_gap_eV": 0.0, "states_at_fermi_level_per_eV_per_atom": 0.9, "unenhanced_sommerfeld_coefficient_mJ_per_K2_per_mol_of_atoms": 2.12, "density_g_per_cm3": 14.26, "volume_Å3_per_atom": 13.27, "magnetic_order": "antiferromagnetic", "kind_of_order_is_decided_in_this_method": false, "net_moment_μB_per_formula_unit": 0.0, "formation_energy_with_spin_orbit_eV_per_atom": 0.025, "band_gap_with_spin_orbit_eV": 0.0, "states_at_fermi_level_with_spin_orbit_per_eV_per_atom": 0.93, "dimensions_of_bonding": 3, "is_polar": true, "nearest_neighbours_Å": {"Ni–Ru": 2.54, "Ru–Ru": 2.59, "Ru–Pt": 2.62}, "neighbours": {"Ni": "6 Ru (1 at 2.54, 4 at 2.64 and 1 at 2.80 Å), 4 Pt at 2.63 Å and 2 Ni at 2.68 Å [cuboctahedron]", "Ru1": "2 Ni at 2.54 and 2.80 Å, 6 Ru (4 at 2.59 and 2 at 2.68 Å) and 4 Pt at 2.73 Å [cuboctahedron]", "Ru2": "6 Ru (4 at 2.59 and 2 at 2.68 Å), 2 Pt at 2.62 and 2.72 Å and 4 Ni at 2.64 Å [cuboctahedron]", "Pt": "6 Ru (1 at 2.62, 1 at 2.72 and 4 at 2.73 Å), 4 Ni at 2.63 Å and 2 Pt at 2.68 Å [cuboctahedron]"}, "lowest_mixture_of_other_formulas": [{"formula": "NiPt", "space_group": "P4/mmm", "share_of_atoms": 0.5, "formation_energy_eV_per_atom": -0.132, "structure_is_from": "the Materials Project"}, {"formula": "Ru", "share_of_atoms": 0.5}], "energy_above_that_mixture_meV_per_atom": 90}, "structure": {"cell": {"a": 2.684, "b": 3.706, "c": 5.338}, "sites": [["Ni", "1a", 0, 0, 0], ["Ru", "1a", 0, 0, 0.4764], ["Ru", "1d", 0.5, 0.5, 0.2471], ["Pt", "1d", 0.5, 0.5, 0.756]], "relaxed_in": "r²SCAN", "before_relaxation": {"source": "a calculated one from the Alexandria database", "space_group": "Pmm2", "cell": {"a": 2.712, "b": 3.744, "c": 5.395}, "sites": [["Ni", "1a", 0, 0, 0], ["Ru", "1a", 0, 0, 0.4776], ["Ru", "1d", 0.5, 0.5, 0.2463], ["Pt", "1d", 0.5, 0.5, 0.7554]]}}, "notes_on_the_results": {"notes": ["The magnetic order is undecided, since the lowest states are too close to rank with confidence. DFT often gives a metal weak moments that the real one lacks, so this one's may not be real."]}, "run_times": {"relaxation_and_ground_state": ["The learned potential PET-OMat, first guess at the structure, which DFT may not use (4 atoms): 8 s on 4 vCPUs (Intel Xeon).", "r²SCAN single point, 11 runs: from 10 s (4 atoms, 180 k-points, spin-polarised) to 49 s (8 atoms, 330 k-points, spin-polarised, light settings) on 4 vCPUs (Intel Xeon), summing to 4.5 min.", "r²SCAN single point (8 atoms, 2,000 k-points, spin-polarised): 1.9 min on 16 vCPUs (Intel Xeon).", "r²SCAN relaxation, 3 runs (4 atoms, spin-polarised): from 31 s (700 k-points, 5 steps) to 41 s (3,888 k-points, 5 steps) on 16 vCPUs (Intel Xeon), summing to 1.8 min.", "r²SCAN single point, 2 runs (8 atoms, 300 k-points, spin-polarised, light settings): 50 to 97 s each on 4 vCPUs (Intel Xeon).", "r²SCAN single point with band energies (8 atoms, 2,000 k-points, bands at 354 k-points, spin-polarised): 53 s on 16 vCPUs (Intel Xeon).", "r²SCAN single point with density of states (8 atoms, 192 k-points, 1,536-point k-mesh for the density of states, spin-polarised): 68 s on 16 vCPUs (Intel Xeon).", "r²SCAN+SOC single point with density of states (8 atoms, 192 k-points, 1,536-point k-mesh for the density of states): 33 s on 16 vCPUs (AMD EPYC).", "Together these used 2.1 vCPU-hours."]}}